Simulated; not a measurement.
{"formula": "C10H12ClNO3", "space_group": "P2_1", "property": "relaxed structure and formation energy", "method": {"name": "r²SCAN+rVV10", "program": "dft", "known_error": "On molecular and organic crystals with hydrogen in our tests, none with a Hubbard U, it put 14 formation energies 0.1 eV per atom below their measured enthalpies, and made volumes 5% too small, on average. Its competing phases and elements may have used any of our builds. Put on one zero, their energies agreed within 0.13 meV per atom in nine of ten, but about one magnetic run in fifty ended in another state."}, "notes": ["The hull is built from a list of measured and predicted phases of these elements, in the same method. Most of those were relaxed by a learned potential and then loosely by DFT, which in a few left the potential's cell as it was.", "The formation energy leaves out zero-point energy, which matters with so much hydrogen.", "The cohesive energy is relative to free atoms, and not to free molecules.", "An organic compound can lie far above the hull and still keep, since its bonds change only over high barriers.", "The groups are judged by their atoms' distances, and leave out bonds to metals.", "A label such as C1 counts that element's sites, in the structure's order.", "The formation energy is relative to graphite, H₂ molecules, O₂ molecules, N₂ molecules and Cl₂ molecules.", "Our list of phases has no other structure of this formula, so none was compared.", "In a crystal of molecules, the gap in r²SCAN+rVV10 was typically 35 to 45% narrower than by G₀W₀ in our tests."], "values": {"formation_energy_eV_per_atom": -0.272, "energy_above_hull_meV_per_atom": 264, "cohesive_energy_eV_per_atom": 4.71, "band_gap_eV": 3.65, "gap_is_direct": false, "least_direct_gap_eV": 3.66, "density_g_per_cm3": 1.56, "volume_Å3_per_atom": 9.06, "magnetic_order": "none", "covalent_groups_of_non_metals_per_formula_unit": {"C10H12ClNO3": 1}, "dimensions_of_bonding": 0, "is_polar": true, "nearest_neighbours_Å": {"H–O": 0.98, "C–H": 1.08, "C–N": 1.32, "C–C": 1.38, "C–O": 1.41, "C–Cl": 1.74}, "neighbours": {"C1": "3 C (1 at 1.39, 1 at 1.40 and 1 at 1.50 Å)", "C2": "2 H at 1.09 Å (108° apart) and 2 C at 1.53 and 1.54 Å (C–C–C 104°)", "C3, C5 and C7": "1 H at 1.10 Å, 1 O at 1.41 to 1.45 Å and 2 C at 1.50 to 1.54 Å", "C4": "1 H at 1.09 Å, 1 N at 1.34 Å and 1 C at 1.39 Å (N–C–C 123°)", "C6 and C9": "1 H at 1.08 Å and 2 C at 1.38 to 1.40 Å (C–C–C 117 to 120°)", "C8": "2 H at 1.09 and 1.10 Å (109° apart), 1 O at 1.42 Å and 1 C at 1.51 Å (O–C–C 112°)", "C10": "1 N at 1.32 Å, 1 C at 1.39 Å (N–C–C 125°) and 1 Cl at 1.74 Å", "H1, H2, H3, H4, H5, H6, H7, H9, H11 and H12": "1 C at 1.08 to 1.10 Å", "H8": "1 O at 0.98 Å, facing 1 O at 1.72 Å (O–H···O 174°)", "H10": "1 O at 0.99 Å, facing 1 N at 1.78 Å (O–H···N 175°)", "O1 and O3": "1 H at 0.98 to 0.99 Å and 1 C at 1.41 to 1.42 Å", "O2": "2 C at 1.43 and 1.45 Å (110° apart)", "N": "2 C at 1.32 and 1.34 Å (118° apart)", "Cl": "1 C at 1.74 Å"}, "lowest_mixture_of_other_formulas": [{"formula": "C", "share_of_atoms": 0.352}, {"formula": "H2O", "space_group": "R-3", "share_of_atoms": 0.333, "formation_energy_eV_per_atom": -1.067, "structure_is_from": "the Materials Project"}, {"formula": "NH4Cl", "space_group": "P-43m", "share_of_atoms": 0.222, "formation_energy_eV_per_atom": -0.706, "structure_is_from": "the Materials Project"}, {"formula": "CH4", "space_group": "I-43m", "share_of_atoms": 0.093, "formation_energy_eV_per_atom": -0.258, "structure_is_from": "the Materials Project"}], "energy_above_that_mixture_meV_per_atom": 264}, "structure": {"cell": {"a": 7.098, "b": 7.343, "c": 9.437, "beta": 95.55}, "sites": [["C", "2a", 0.0717, 0, 0.3965], ["C", "2a", 0.1083, 0.6723, 0.8102], ["C", "2a", 0.1177, 0.5506, 0.6784], ["C", "2a", 0.1183, 0.0437, 0.5386], ["C", "2a", 0.1427, 0.5388, 0.9351], ["C", "2a", 0.2072, 0.9081, 0.3255], ["C", "2a", 0.2814, 0.4063, 0.8763], ["C", "2a", 0.2883, 0.2207, 0.945], ["C", "2a", 0.3825, 0.8688, 0.396], ["C", "2a", 0.4134, 0.9228, 0.5375], ["H", "2a", 0.025, 0.2466, 0.1904], ["H", "2a", 0.0125, 0.4635, 0.9499], ["H", "2a", 0.0188, 0.1134, 0.6001], ["H", "2a", 0.1451, 0.1634, 0.9337], ["H", "2a", 0.1763, 0.8636, 0.2161], ["H", "2a", 0.2037, 0.6137, 0.6012], ["H", "2a", 0.2235, 0.7717, 0.8183], ["H", "2a", 0.3429, 0.6199, 0.0806], ["H", "2a", 0.3361, 0.235, 0.0582], ["H", "2a", 0.3637, 0.0708, 0.786], ["H", "2a", 0.4244, 0.4665, 0.8843], ["H", "2a", 0.493, 0.8009, 0.3449], ["O", "2a", 0.2036, 0.6203, 0.0663], ["O", "2a", 0.2104, 0.3847, 0.7305], ["O", "2a", 0.416, 0.101, 0.8845], ["N", "2a", 0.2873, 0.0058, 0.6084], ["Cl", "2a", 0.3687, 0.3785, 0.3678]], "relaxed_in": "r²SCAN+rVV10", "before_relaxation": {"source": "a measured one from the Crystallography Open Database", "space_group": "P2_1", "cell": {"a": 7.189, "b": 7.514, "c": 9.578, "beta": 96.13}, "sites": [["C", "2a", 0.0756, 0, 0.3979], ["C", "2a", 0.1019, 0.6715, 0.8067], ["C", "2a", 0.112, 0.5508, 0.6776], ["C", "2a", 0.1225, 0.0464, 0.537], ["C", "2a", 0.1402, 0.5442, 0.9306], ["C", "2a", 0.2086, 0.9078, 0.3301], ["C", "2a", 0.2772, 0.4145, 0.8747], ["C", "2a", 0.2868, 0.2345, 0.943], ["C", "2a", 0.3819, 0.8698, 0.4012], ["C", "2a", 0.4125, 0.9246, 0.5396], ["H", "2a", 0.0204, 0.2304, 0.193], ["H", "2a", 0.0233, 0.4804, 0.9445], ["H", "2a", 0.0326, 0.1081, 0.5852], ["H", "2a", 0.1627, 0.1781, 0.9301], ["H", "2a", 0.1814, 0.8703, 0.2352], ["H", "2a", 0.1915, 0.6095, 0.6101], ["H", "2a", 0.2, 0.7646, 0.8105], ["H", "2a", 0.3092, 0.6697, 0.0574], ["H", "2a", 0.3267, 0.2472, 0.0434], ["H", "2a", 0.3633, 0.0888, 0.8086], ["H", "2a", 0.4042, 0.467, 0.8813], ["H", "2a", 0.4775, 0.8103, 0.3567], ["O", "2a", 0.2033, 0.6272, 0.0596], ["O", "2a", 0.2045, 0.3901, 0.7305], ["O", "2a", 0.4159, 0.118, 0.8868], ["N", "2a", 0.2903, 0.009, 0.6091], ["Cl", "2a", 0.3723, 0.3805, 0.3648]]}}, "measured": ["Measured at 150 K: a = 7.189 Å, b = 7.514 Å, c = 9.578 Å and β = 96.13° (Journal of Organic Chemistry, 2007; COD 4024135). The relaxed volume is 4.8% smaller. In the measured cell, the relaxed fractional coordinates put every atom but H within 0.10 Å of its measured place, and every H within 0.47 Å. A measured place of H is often rough, above all where it was found with X-rays, which hardly see H and put it too near the atom that it is bonded to."], "notes_on_the_results": {"notes": ["DFT reaches this structure both by itself and after a learned potential has taken the relaxation's first steps. No distortion of lower symmetry was looked for, except any that an order of spins or orbitals brings, so the crystal may be unstable against one.", "The strongest bonds, judged by their lengths, form separate C₁₀H₁₂O₃NCl groups, and the shortest contact between those is H–O at 1.72 Å. Between atoms other than H it is O–O at 2.70 Å.", "No moments survive from a start with parallel spins.", "The band gap is indirect, from a point near k = (0.29, 0, 0.07) to the zone-boundary point k = (0, 0, 0.5). The least direct gap lies at the zone-boundary point k = (0, 0, 0.5). Here k is in the reciprocal axes of the conventional cell."]}, "run_times": {"relaxation_and_ground_state": ["The learned potential PET-MAD, first guess at the structure, which DFT may not use (54 atoms): 26 s on 4 vCPUs (Intel Xeon).", "r²SCAN+rVV10 single point, 2 runs (54 atoms, 24 k-points, spin-polarised): 15 to 18 s each on 16 vCPUs (AMD EPYC).", "r²SCAN+rVV10 relaxation, 4 runs (54 atoms): from 16 s (12 k-points, 8 steps) to 48 s (24 k-points, 14 steps) on 16 vCPUs (AMD EPYC), summing to 1.9 min.", "r²SCAN+rVV10 single point with band energies, 2 runs (54 atoms, 24 k-points): 9 s (bands at 15 k-points) and 23 s (bands at 71 k-points) on 16 vCPUs (AMD EPYC).", "Together these used 49 vCPU-minutes."]}}